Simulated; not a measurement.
{"formula": "Ba4Bi2O", "space_group": "I4mm", "property": "point defect", "of": {"defect": "N on O's site"}, "method": {"name": "HSE06 supercell at one k-point, with the atoms held where r²SCAN+rVV10 left them after a search in PBEsol, and corrected for its size", "program": "VASP 6.6.1, with our DFT code for the band gap and the permittivities, and pydefect 0.10.1 for the correction"}, "notes": ["Charges from +1 to −1 were calculated, in a supercell of 56 atoms whose images lie 10.5 Å apart. There, at one mean-value k-point, away from Γ, VASP relaxed ten defect structures with PBEsol, and then, with r²SCAN+rVV10, the best at each charge that the defect held. A relaxation stops, often at its first step in the second functional, once it is predicted to gain under 4 meV more in the first or 8 meV in the second, and that gain is counted. One that runs out of steps may have up to 50 meV left. The size correction (after Kumagai and Oba) uses a static permittivity of 19 to 24 by axis.", "Only the nearest neighbours are listed, so longer bonds may be left out.", "A shallow level's depth isn't the hybrid's own, since the model takes its mass and permittivity from the study in r²SCAN.", "The remaining notes are on the crystal's structure and ground state.", "The ground state's two gaps alone don't show whether spin–orbit coupling has inverted the bands.", "Without spin–orbit coupling, the gap in r²SCAN+rVV10 of a compound of Pb, Bi or Po can be far wider than the real one, as it is in PbTe and Bi₂Te₃.", "With spin–orbit coupling a gap in r²SCAN+rVV10 is usually too narrow, unless the bands are inverted, so it needn't be nearer the real one than the gap without."], "structure": {"cell": {"a": 5.26, "c": 18.766}, "sites": [["Ba", "2a", 0, 0, 0], ["Ba", "2a", 0, 0, 0.3436], ["Ba", "4b", 0, 0.5, 0.1632], ["Bi", "2a", 0, 0, 0.5276], ["Bi", "2a", 0, 0, 0.8023], ["O", "2a", 0, 0, 0.144]], "relaxed_in": "r²SCAN+rVV10", "starting_structure": "a calculated one from the Materials Project"}, "values": {"host_band_gap_eV": 1.07, "stable_charges": [0, -1], "transition_levels": [{"charges": "0/-1", "above_valence_band_eV": 0.0, "below_conduction_band_eV": 1.07, "kind": "shallow acceptor"}]}, "ground_state": {"method": "r²SCAN+rVV10", "program": "our DFT code", "energy_above_hull_meV_per_atom": 0, "magnetic_order": "none"}, "notes_on_the_results": {"notes": ["VASP then ran HSE06 on three of the defect's structures and on the perfect cell, with the atoms held. Those are the states that were stable in r²SCAN or might become so, and the hybrid hasn't tested any other charge. The valence-band top is the perfect cell's highest level, moved by r²SCAN's step from its k-point to the true top, and the gap of 1.1 eV is HSE06's by our DFT code. These values leave out spin–orbit coupling, which narrows the ground state's gap by 0.52 eV.", "As the Fermi level rises through the gap, the defect's charge goes from 0 to −1. (0/−1) is shallow: no deeper state of its hole was found, and a hydrogen-like model with a calculated band mass of 0.34 free-electron masses binds it by under 0.01 eV. No positive state was found to be stable in the gap.", "Counting from the valence-band top, the study from r²SCAN+rVV10's energies, in the same gap, has (0/−1) shallow, under 0.01 eV from the valence-band top by a hydrogen-like model.", "At a charge of −1, it has 5 Ba at 2.64 Å, where O had 5 Ba at 2.65 to 2.70 Å."], "on_the_method": {"known_error": "Only two deep acceptors' levels were checked, which were 0.06 and 0.13 eV deeper than measured."}}, "run_times": {"this_property": ["Our DFT code, r²SCAN single point, 2 runs (7 atoms): 6 s (36 k-points) and 18 s (147 k-points) on 4 vCPUs (Intel Xeon).", "Our DFT code, r²SCAN single point with band energies, 2 runs (7 atoms, 100 k-points): 8 s (bands at 3 k-points) and 15 s (bands at 59 k-points) on 4 vCPUs.", "Our DFT code, HSE06 single point with band energies (7 atoms, 75 k-points, bands at 1 k-point): 65 s on 16 vCPUs (AMD EPYC).", "Our DFT code, r²SCAN single point with band energies (7 atoms, 64 k-points, bands at 4 k-points): 9 s on 4 vCPUs (AMD EPYC).", "Our DFT code, r²SCAN DFPT Γ-point phonons, permittivity and Born charges with their ground state (7 atoms, 100 k-points, 600-point k-mesh for the density and further k-points of its own for the field's response): 52 s on 16 vCPUs (AMD EPYC).", "pydefect, finite-size charge corrections, 16 runs: 2 to 5 s each on 4 vCPUs, summing to 45 s.", "Its runs, timed or not, include those on the perfect crystal, and the semilocal search for the defect's structures."]}}